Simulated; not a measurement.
{"formula": "Tl2TcI2Br4", "space_group": "C2/m", "property": "Bader charges", "method": {"name": "r²SCAN+rVV10, with Bader's analysis of the density", "program": "our DFT code", "known_error": "In our tests on over 100 crystals, our DFT code's and VASP's mean charges of an element differed by 0.01 e in the median, and by about 0.3 e at most, in perchlorates, where our DFT code's match a calculation with all the electrons."}, "notes": ["A Bader charge is not an oxidation state: in a salt it's usually smaller, and in an alloy it also counts how the atoms share the space.", "Our own script averages the atoms' charges, and gives any maximum of the density on a bond between two like atoms of a non-metal or metalloid to those atoms.", "The values leave out spin–orbit coupling.", "The remaining notes are on the crystal's structure and ground state.", "The crystal's structure is within 0.1 Å of space group I4/m.", "Without a U, the gap in r²SCAN+rVV10 of a compound with moments on an open d shell can be several times too narrow.", "r²SCAN+rVV10 can choose the wrong magnetic order, or give one to a crystal that really has none."], "structure": {"cell": {"a": 10.178, "b": 11.17, "c": 7.188, "beta": 135.09}, "sites": [["Tl", "4h", 0, 0.2496, 0.5], ["Tc", "2a", 0, 0, 0], ["I", "4g", 0, 0.2452, 0], ["Br", "4i", 0.1898, 0, 0.4838], ["Br", "4i", 0.2935, 0, 0.1046]], "relaxed_in": "r²SCAN+rVV10", "starting_structure": "a calculated one from the Alexandria database"}, "values": {"mean_charges_e": {"Tl": 0.69, "Tc": 1.29, "I": -0.36, "Br": -0.49}, "mean_basin_volumes_Å3": {"Tl": 30.9, "Tc": 14.4, "I": 40.3, "Br": 32.9}}, "ground_state": {"method": "r²SCAN+rVV10", "program": "our DFT code", "energy_above_hull_meV_per_atom": 0, "magnetic_order": "antiferromagnetic"}, "run_times": {"this_property": ["Our DFT code, r²SCAN+rVV10 single point with Bader charges (18 atoms, 64 k-points, spin-polarised): 49 s on 16 vCPUs (Intel Xeon)."]}}